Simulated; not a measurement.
{"formula": "C12H17NO4", "space_group": "C2/c", "property": "electric field gradients and quadrupole couplings", "method": {"name": "r²SCAN+rVV10", "program": "dft", "known_error": "In our tests on 74 crystals, 83 quadrupole couplings of various elements lay typically 10% from the measured ones, and within 25% four times in five, though small ones can be far off."}, "notes": ["The gradients are for atoms at rest. Vzz is the tensor's principal value of largest size. A coupling is the size of eQVzz/h, for the isotope's tabulated quadrupole moment Q (Stone, IAEA, INDC(NDS)-0833, 2021). A site's number counts its element's sites in the structure's order.", "Our tests had no ²H, and no ¹⁴N in a molecule. Where water or a CH₃, NH₃ or NH₄ group turns, a measured coupling is an average, and can be far smaller.", "The remaining notes are on the crystal's structure and ground state.", "The gap in r²SCAN+rVV10 is typically 20 to 30% too narrow, by our tests."], "caution": "Some of these results are doubtful; see the notes after them.", "values": {"sites": {"C1": {"Vzz_1e21_V_per_m2": 3.58, "asymmetry": 0.14}, "C2": {"Vzz_1e21_V_per_m2": 4.32, "asymmetry": 0.08}, "C3": {"Vzz_1e21_V_per_m2": 4.07, "asymmetry": 0.14}, "C4": {"Vzz_1e21_V_per_m2": 2.84, "asymmetry": 0.37}, "C5": {"Vzz_1e21_V_per_m2": 3.41, "asymmetry": 0.07}, "C6": {"Vzz_1e21_V_per_m2": 3.63, "asymmetry": 0.43}, "H1": {"Vzz_1e21_V_per_m2": 0.28, "asymmetry": 0.86, "isotope": "2H", "quadrupole_coupling_size_MHz": 0.019, "highest_NQR_line_MHz": 0.018}, "H2": {"Vzz_1e21_V_per_m2": 2.66, "asymmetry": 0.08, "isotope": "2H", "quadrupole_coupling_size_MHz": 0.183, "highest_NQR_line_MHz": 0.141}, "H3": {"Vzz_1e21_V_per_m2": 2.82, "asymmetry": 0.04, "isotope": "2H", "quadrupole_coupling_size_MHz": 0.195, "highest_NQR_line_MHz": 0.148}, "H4": {"Vzz_1e21_V_per_m2": 2.77, "asymmetry": 0.09, "isotope": "2H", "quadrupole_coupling_size_MHz": 0.191, "highest_NQR_line_MHz": 0.148}, "H5": {"Vzz_1e21_V_per_m2": 2.73, "asymmetry": 0.07, "isotope": "2H", "quadrupole_coupling_size_MHz": 0.189, "highest_NQR_line_MHz": 0.145}, "H6": {"Vzz_1e21_V_per_m2": 2.68, "asymmetry": 0.08, "isotope": "2H", "quadrupole_coupling_size_MHz": 0.185, "highest_NQR_line_MHz": 0.143}, "H7": {"Vzz_1e21_V_per_m2": 2.73, "asymmetry": 0.08, "isotope": "2H", "quadrupole_coupling_size_MHz": 0.189, "highest_NQR_line_MHz": 0.146}, "H8": {"Vzz_1e21_V_per_m2": 2.6, "asymmetry": 0.08, "isotope": "2H", "quadrupole_coupling_size_MHz": 0.179, "highest_NQR_line_MHz": 0.138}, "H9": {"Vzz_1e21_V_per_m2": 2.82, "asymmetry": 0.03, "isotope": "2H", "quadrupole_coupling_size_MHz": 0.195, "highest_NQR_line_MHz": 0.147}, "O1": {"Vzz_1e21_V_per_m2": 10.8, "asymmetry": 0.68, "isotope": "17O", "quadrupole_coupling_size_MHz": 6.68, "highest_NQR_line_MHz": 1.86}, "O2": {"Vzz_1e21_V_per_m2": -14.4, "asymmetry": 0.21, "isotope": "17O", "quadrupole_coupling_size_MHz": 8.94, "highest_NQR_line_MHz": 2.66}, "N": {"Vzz_1e21_V_per_m2": -0.24, "asymmetry": 0.8, "Vzz_axis": "at 84° to its shortest bond (to C)", "isotope": "14N", "quadrupole_coupling_size_MHz": 0.116, "highest_NQR_line_MHz": 0.11}}}, "structure": {"cell": {"a": 15.38, "b": 9.029, "c": 11.36, "beta": 131.97}, "sites": [["C", "8f", 0.0181, 0.1158, 0.9373], ["C", "8f", 0.0539, 0.4458, 0.2062], ["C", "8f", 0.092, 0.2539, 0.3867], ["C", "8f", 0.0929, 0.0528, 0.6523], ["C", "8f", 0.1104, 0.0632, 0.0885], ["C", "8f", 0.1939, 0.1071, 0.8166], ["H", "4c", 0.25, 0.25, 0], ["H", "8f", 0.0149, 0.4855, 0.8933], ["H", "8f", 0.0322, 0.2047, 0.8877], ["H", "8f", 0.0501, 0.1799, 0.4111], ["H", "8f", 0.0923, 0.3752, 0.1735], ["H", "8f", 0.1203, 0.4858, 0.8081], ["H", "8f", 0.133, 0.1901, 0.3536], ["H", "8f", 0.1548, 0.3253, 0.4878], ["H", "8f", 0.1971, 0.1108, 0.1583], ["O", "8f", 0.1733, 0.2237, 0.8602], ["O", "8f", 0.2118, 0.46, 0.1003], ["N", "4e", 0, 0.3498, 0.25]], "relaxed_in": "r²SCAN+rVV10", "starting_structure": "a measured one from the Crystallography Open Database"}, "ground_state": {"method": "r²SCAN+rVV10", "program": "dft", "energy_above_hull_meV_per_atom": 145, "magnetic_order": "none"}, "notes_on_the_results": {"notes": ["By Löwdin's projections, N's p orbital along the axis of Vzz holds 1.23 electrons, and the two across it 1.22 each on average. These counts move charge from anions to cations, so they compare only between sites with like neighbours, and to about 0.03 electron. In our tests an imbalance of under 0.2 electron followed the gradient poorly.", "Where the asymmetry is near 1, Vzz's sign and axis say little.", "The remaining notes are on the crystal's structure and ground state.", "Its volume ends 6% smaller than in the measured structure from which it began. The calculation leaves out thermal and zero-point expansion."]}, "run_times": {"this_property": ["r²SCAN+rVV10 single point with electric field gradients (68 atoms, 72 k-points): 15 s on 16 vCPUs (AMD EPYC).", "r²SCAN+rVV10 single point (68 atoms, 72 k-points): 29 s on 16 vCPUs (AMD EPYC).", "Together these used 12 vCPU-minutes."]}}